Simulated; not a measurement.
{"formula": "Zr4SnN3", "space_group": "P6_3/mmc", "property": "electric field gradients and quadrupole couplings", "method": {"name": "r²SCAN", "program": "dft", "known_error": "In our tests on 74 crystals, 83 quadrupole couplings of various elements lay typically 10% from the measured ones, and within 25% four times in five, though small ones can be far off."}, "notes": ["The gradients are for atoms at rest. Vzz is the tensor's principal value of largest size. A coupling is the size of eQVzz/h, for the isotope's tabulated quadrupole moment Q (Stone, IAEA, INDC(NDS)-0833, 2021). A site's number counts its element's sites in the structure's order.", "Spin–orbit coupling is left out, which can move the gradients at and beside Sn. In our tests it moved some heavy elements' by next to nothing, and Bi's in Bi₂Se₃ by over half."], "caution": "Some of these results are doubtful; see the notes after them.", "values": {"sites": {"Zr1": {"Vzz_1e21_V_per_m2": 2.38, "asymmetry": 0.0, "isotope": "91Zr", "quadrupole_coupling_size_MHz": 10.1, "highest_NQR_line_MHz": 3.04}, "Zr2": {"Vzz_1e21_V_per_m2": 0.39, "asymmetry": 0.0, "isotope": "91Zr", "quadrupole_coupling_size_MHz": 1.67, "highest_NQR_line_MHz": 0.502}, "Sn": {"Vzz_1e21_V_per_m2": -27.8, "asymmetry": 0.0}, "N1": {"Vzz_1e21_V_per_m2": -0.5, "asymmetry": 0.0, "Vzz_axis": "along c", "isotope": "14N", "quadrupole_coupling_size_MHz": 0.247, "highest_NQR_line_MHz": 0.185}, "N2": {"Vzz_1e21_V_per_m2": 0.13, "asymmetry": 0.0, "Vzz_axis": "along c", "isotope": "14N", "quadrupole_coupling_size_MHz": 0.063, "highest_NQR_line_MHz": 0.047}}}, "structure": {"cell": {"a": 3.269, "c": 25.316}, "sites": [["Zr", "4e", 0, 0, 0.1541], ["Zr", "4f", "1/3", "2/3", 0.0536], ["Sn", "2c", "1/3", "2/3", 0.25], ["N", "2a", 0, 0, 0], ["N", "4f", "1/3", "2/3", 0.6029]], "relaxed_in": "r²SCAN", "starting_structure": "a calculated one from the Open Quantum Materials Database"}, "ground_state": {"method": "r²SCAN", "program": "dft", "energy_above_hull_meV_per_atom": 37, "magnetic_order": "none"}, "notes_on_the_results": {"notes": ["At N1, a coarser mesh of k-points changes the gradient by 6%.", "At N2, a coarser mesh of k-points changes the gradient by 15%.", "By Löwdin's projections, N1's p orbital along the axis of Vzz holds 1.44 electrons, and the two across it 1.42 each on average; N2's p orbital along the axis of Vzz holds 1.40 electrons, and the two across it 1.40 each on average. These counts move charge from anions to cations, so they compare only between sites with like neighbours, and to about 0.03 electron. In our tests an imbalance of under 0.2 electron followed the gradient poorly.", "At Zr1, Zr2 and Sn, a coarser mesh of k-points may change the gradient by up to a quarter, or by 0.04 × 10²¹ V/m² where it is small."]}, "run_times": {"this_property": ["r²SCAN single point with electric field gradients (16 atoms, 1,083 k-points): 11 s on 16 vCPUs (AMD EPYC).", "r²SCAN single point with electric field gradients (16 atoms, 450 k-points): 23 s on 4 vCPUs (AMD EPYC).", "r²SCAN single point (16 atoms, 450 k-points): 30 s on 4 vCPUs (AMD EPYC).", "Together these used 6.5 vCPU-minutes."]}}